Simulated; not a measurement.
{"fragment": "CH3N(CH3)CH2CN(CH)CH3", "formula": "C6H12N2", "face": "CoAl(110)", "about": "Part of a network of reactions for the thermal atomic layer deposition of CoAl on itself. The slab was cut from the crystal at rev-vdW-DF2's lattice (a = 2.839 Å), and is 6.2 Å thick, with its lowest 50% of atoms held and Al and Co outermost. It's the face that NiAl and RhAl have lowest in rev-vdW-DF2, and its surface energy is 5% above that of CoAl's own lowest, (210), at the middle of the film's range of chemical potentials. In rev-vdW-DF2's tests of this slab with Cl, CO and an adatom, a finer k-mesh than the energies' moved an energy of adsorption by up to 0.02 eV (0.8%), a wider cell (where the site was the same) by 0.006 eV (0.3%), and more held layers by 0.04 eV (1.9%), where the percentages are of those energies' mean size. The clean slab has no moment in rev-vdW-DF2, but r²SCAN+rVV10 has a magnetic state that is 41 meV an atom lower, which isn't used.", "method": "Plane-wave PAW DFT. rev-vdW-DF2 made the structures and vibrations, from starts that learned potentials proposed, and r²SCAN+rVV10, optB88-vdW and RPBE are single points on those structures. optB88-vdW is close kin to rev-vdW-DF2, so their agreement shows little, and RPBE has no dispersion, so it binds large fragments too weakly. A star marks what is adsorbed. Each fragment is alone in its cell on a clean face, where a film that grows is crowded and rough. Energies are electronic, with no zero-point energy unless they say so. The slab is Al32Co32, with its lowest 32 atoms held, in a cell of 0.91 nm² by 25 Å, with a dipole correction. Its k-mesh is 2×2 shifted for structures and 3×3 shifted for energies, which are extrapolated from a Gaussian smearing of 0.2 eV. Each energy had a search for lower electronic states. rev-vdW-DF2's also tested for a magnet, and the other methods have spin only where it found one. Free molecules and solids were relaxed in rev-vdW-DF2 too, in cells and meshes of their own, and each method has one cutoff for them and the slab. Atoms count as bonded within 1.22 times the sum of their covalent radii plus 0.1 Å, and hollows of different stacking aren't told apart. Wavenumbers are with the slab held still, so by the reduced mass the stretch of a bond to one of its atoms is too low, by up to about half where that atom is much the lighter.", "search": "The learned potential PET-MAD relaxed 112 starts, which were made by docking it at random sites. It then tried 96 changes to the lowest. Another learned potential relaxed 144 more starts. DFT relaxed 5 of the proposed structures.", "known_errors": ["Against 9 binding energies of H, O and small molecules on Ru, Rh and Ir, derived from measurements, the mean absolute error was 0.33 eV (29% of the mean size) in rev-vdW-DF2, 0.49 (43%) in r²SCAN+rVV10, 0.33 (29%) in optB88-vdW and 0.29 (25%) in RPBE. In rev-vdW-DF2, all of them were too strong. RPBE's error is mostly that of NH₃ and two alkanes, which it binds too weakly or not at all. In rev-vdW-DF2, 7 differences between them of over 0.2 eV (0.61 on average) were 25% off, and 100% had the right sign. So rev-vdW-DF2 missed our pass mark (0.2 eV and 25%, with differences under 50% off and 85% right in sign). Trends between faces are barely tested. No measured case had a halogen, a precursor or a large ligand, or was on Mo or a compound.", "A random 75 early fragments were searched again, about three times as hard and from another seed. In rev-vdW-DF2 that found a state over 0.1 eV lower (3% of a mean formation energy) in 6 of them, by at most 0.8 eV. The larger ones among them had had about 50 to 65 starts on PET-MAD, where later ones have 112."], "first_starts_that_became_something_else_on_PET-MAD": {"cyclo[C(CH2N(CH3)2)CHN(CH3)]*": 4, "cyclo[C(N(C)(CH3))CH2N(CH3)2]* + H*": 1}, "formation_energy_eV": {"reaction": "6 CH4(g) + 2 NH3(g) → CH3N(CH3)CH2CN(CH)CH3* + 9 H2(g)", "rev-vdW-DF2": 5.54, "r²SCAN+rVV10": 6.19, "optB88-vdW": 5.5, "RPBE": 8.41, "range": "2.91 eV, 45% of their mean size (0.69 eV without RPBE)", "signs": "agree"}, "in_rev-vdW-DF2": {"bonded": "C to 1 Co (×2); N to 1 Al", "bonds_to_the_slab_Å": {"C1–Co(s)": [1.81], "C8–Co(s)": [1.84], "N12–Al(s)": [2.22]}, "own_bonds_Å": {"C1–N3": 1.38, "N3–C4": 1.48, "N3–C8": 1.39, "C8–C9": 1.52, "C9–N12": 1.49, "N12–C13": 1.48, "N12–C17": 1.48}, "bader_charge_e": -0.61, "bader_charges_e": {"C1": 0.14, "N3": -1.14, "C4": 0.31, "C8": 0.14, "C9": 0.27, "N12": -1.07, "C13": 0.28, "C17": 0.28}, "work_function_eV": {"clean": 5.0, "with_it": 3.11}, "d_band_centre_of_the_bonded_atoms_when_clean_eV": -0.72, "largest_move_of_a_slab_atom_Å": 0.23, "wavenumbers_cm-1": "56 74 114 133 152 172 201 210 265 270 316 329 357 379 412 436 461 554 638 724 781 810 847 958 968 1006 1020 1061 1074 1082 1116 1147 1168 1217 1257 1262 1317 1332 1376 1401 1402 1412 1420 1425 1439 1443 1446 1455 2885 2887 2895 2931 2951 2973 2977 2987 3010 3014 3018 3057", "poses_and_their_eV_above_it_on_the_structures_mesh": [["C to 1 Co (×2); N to 1 Al", 0.0], ["C to 1 Co (×2); N to 1 Co", 0.07], ["C to 1 Al and 1 Co (×2); N to 1 Co", 0.42], ["C to 1 Co; C to 1 Al and 1 Co; N to 1 Co", 0.48], ["C to 1 Al and 2 Co; N to 1 Co (×2); C to 1 Al and 1 Co", 0.63]], "structure_Å": "C1 0.00 0.00 1.70; H2 -0.38 -0.77 2.38; N3 0.63 0.99 2.42; C4 0.71 0.83 3.89; H5 0.34 -0.17 4.14; H6 0.11 1.57 4.42; H7 1.76 0.90 4.22; C8 1.20 2.08 1.77; C9 1.62 3.24 2.66; H10 1.64 3.01 3.75; H11 2.63 3.57 2.36; N12 0.71 4.40 2.45; C13 1.29 5.61 3.07; H14 1.35 5.49 4.17; H15 2.29 5.79 2.67; H16 0.65 6.47 2.83; C17 -0.62 4.15 3.04; H18 -1.05 3.23 2.63; H19 -0.54 4.07 4.14; H20 -1.29 4.98 2.78; Co(s) -0.24 -0.08 -0.10; Co(s) 1.35 2.20 -0.06; Al(s) 0.56 4.55 0.23"}, "run_times": ["a search for a fragment's poses with the learned potential PET-MAD (84 atoms): 571 s on 16 vCPUs (AMD EPYC).", "relaxations with a learned potential, and not DFT (84 atoms): 34 s on one shared H100.", "rev-vdW-DF2 relaxation of a slab, 6 runs (64 to 84 atoms): 17 to 159 s each on 16 vCPUs (AMD EPYC, Intel Xeon).", "rev-vdW-DF2 single point on a slab, with a search for lower electronic states, 4 runs (64 to 84 atoms): 11 to 1,010 s each on 16 vCPUs (AMD EPYC, Intel Xeon).", "r²SCAN+rVV10 single point on a slab, with a search for lower electronic states, 2 runs (64 to 84 atoms): 66 to 163 s each on 16 vCPUs (AMD EPYC, Intel Xeon).", "optB88-vdW single point on a slab, with a search for lower electronic states, 2 runs (64 to 84 atoms): 23 to 93 s each on 16 vCPUs (AMD EPYC, Intel Xeon).", "RPBE single point on a slab, with a search for lower electronic states, 2 runs (64 to 84 atoms): 18 to 29 s each on 16 vCPUs (AMD EPYC).", "rev-vdW-DF2 force constants of an adsorbate by finite differences in the DFT code, 4 runs (84 atoms): 272 to 903 s each on 16 vCPUs (AMD EPYC, Intel Xeon)."]}